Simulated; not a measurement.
{"series": "Core levels after adsorption of the compounds MF4 on bare TiN(100)", "what_changes": "the central atom M", "about": "These values are gathered from the members' own records, and the series may have further members that aren't given here. A pair of members is compared in the methods that have both. The methods disagree on it if two put it in opposite orders, each by more than any stated margin, and it's otherwise too close to tell if one is within that margin. Signs are counted likewise. A percentage is null where the mean size is within the margin. Agreement between methods doesn't show that they're right.", "quantities": [{"quantity": "shift of the named atom's line from the free molecule's, in eV", "methods_and_checks": ["Plane-wave PAW DFT in VASP 6.6.1, as the difference of total energies with and without a core hole, corrected on a surface for the hole's periodic images. Each functional takes the same structure, which r²SCAN+rVV10 in our DFT code relaxed, mostly from a learned potential's proposal. Each element's binding energies are tied to one measured line, so the functionals' agreement on their size shows little, and it's their changes between members that test them. The runs have a frozen core, and on our test molecules r²SCAN's 2p shifts of Al, Si, P and S were on average 6 to 7% larger than all-electron PySCF's, by up to 0.6 eV, and some metals' were off by as large a share or more. A small shift whose initial- and final-state parts nearly cancel can be off by a larger one. A member with unlike atoms of an element gives the sort that its note names. Unless the quantity names an element, that atom can be of another element from one member to the next, as the one that binds comes first. Outside metals each face has its own zero, its vacuum level, so a change of binding energy between faces includes that of their potentials, and spectra wouldn't show it as it stands. Members can differ in their site and coverage, and their own records have the known errors."], "members": [{"member": "SiF4", "note": "2p3/2 of Si in SiF4, bonded to 4 F, and to N of the surface; counted from free SiF4's Si bonded to 4 F; its sort is unchecked against measurements", "r²SCAN": -4.98, "RPBE": -5.09, "PBEsol": -4.95}, {"member": "TiF4", "note": "2p3/2 of Ti in TiF4, bonded to 4 F, and to N of the surface; counted from free TiF4's Ti bonded to 4 F; its own record has a doubt; its sort is unchecked against measurements. The runs have no spin, and for such a Ti cases with and without spin compare poorly.", "RPBE": -8.88, "PBEsol": -8.62}, {"member": "HfF4", "note": "4f7/2 of Hf in HfF4, bonded to 4 F, and to N of the surface; counted from free HfF4's Hf bonded to 4 F; its sort is unchecked against measurements", "r²SCAN": -5.94, "RPBE": -5.81, "PBEsol": -5.69}]}, {"quantity": "F 1s binding energy from the Fermi level, in eV", "methods_and_checks": ["Plane-wave PAW DFT in VASP 6.6.1, as the difference of total energies with and without a core hole, corrected on a surface for the hole's periodic images. Each functional takes the same structure, which r²SCAN+rVV10 in our DFT code relaxed, mostly from a learned potential's proposal. Each element's binding energies are tied to one measured line, so the functionals' agreement on their size shows little, and it's their changes between members that test them. The runs have a frozen core, and on our test molecules r²SCAN's 2p shifts of Al, Si, P and S were on average 6 to 7% larger than all-electron PySCF's, by up to 0.6 eV, and some metals' were off by as large a share or more. A small shift whose initial- and final-state parts nearly cancel can be off by a larger one. A member with unlike atoms of an element gives the sort that its note names. Unless the quantity names an element, that atom can be of another element from one member to the next, as the one that binds comes first. Outside metals each face has its own zero, its vacuum level, so a change of binding energy between faces includes that of their potentials, and spectra wouldn't show it as it stands. Members can differ in their site and coverage, and their own records have the known errors."], "members": [{"member": "SiF4", "note": "1s of F in SiF4, bonded to Si, and to Ti of the surface; its sort is unchecked against measurements", "r²SCAN": 687.17, "RPBE": 686.87, "PBEsol": 686.91}, {"member": "TiF4", "note": "1s of F in TiF4, bonded to Ti, and to Ti of the surface; its sort is unchecked against measurements", "r²SCAN": 685.3, "RPBE": 685.12, "PBEsol": 685.2}, {"member": "HfF4", "note": "1s of F in HfF4, bonded to Hf, and to Ti of the surface; its sort is unchecked against measurements", "r²SCAN": 685.9, "RPBE": 685.7, "PBEsol": 685.75}], "agreement": {"margin": 0.1, "all methods": {"on_each_member's_sign": {"agree": 3, "disagree": 0}, "on_each_pair's_order": {"agree": 3, "disagree": 0}}, "RPBE against r²SCAN": {"on_each_member's_sign": {"agree": 3, "disagree": 0}, "on_each_pair's_order": {"agree": 3, "disagree": 0}, "mean_difference": -0.227, "mean_absolute_difference_as_percent_of_the_mean_size": 0.0, "mean_absolute_difference_in_changes_between_members_as_percent_of_their_mean_size": 6.4}, "PBEsol against r²SCAN": {"on_each_member's_sign": {"agree": 3, "disagree": 0}, "on_each_pair's_order": {"agree": 3, "disagree": 0}, "mean_difference": -0.17, "mean_absolute_difference_as_percent_of_the_mean_size": 0.0, "mean_absolute_difference_in_changes_between_members_as_percent_of_their_mean_size": 8.6}}}, {"quantity": "shift from the substrate's own line, of a surface atom that the species has changed, in eV", "methods_and_checks": ["Plane-wave PAW DFT in VASP 6.6.1, as the difference of total energies with and without a core hole, corrected on a surface for the hole's periodic images. Each functional takes the same structure, which r²SCAN+rVV10 in our DFT code relaxed, mostly from a learned potential's proposal. Each element's binding energies are tied to one measured line, so the functionals' agreement on their size shows little, and it's their changes between members that test them. The runs have a frozen core, and on our test molecules r²SCAN's 2p shifts of Al, Si, P and S were on average 6 to 7% larger than all-electron PySCF's, by up to 0.6 eV, and some metals' were off by as large a share or more. A small shift whose initial- and final-state parts nearly cancel can be off by a larger one. A member with unlike atoms of an element gives the sort that its note names. Unless the quantity names an element, that atom can be of another element from one member to the next, as the one that binds comes first. Outside metals each face has its own zero, its vacuum level, so a change of binding energy between faces includes that of their potentials, and spectra wouldn't show it as it stands. Members can differ in their site and coverage, and their own records have the known errors."], "members": [{"member": "SiF4", "note": "2p3/2 of surface Ti bonded to 5 N, and to F of the species; its sort is unchecked against measurements", "r²SCAN": 0.07, "RPBE": 0.05, "PBEsol": 0.05}, {"member": "TiF4", "note": "2p3/2 of surface Ti bonded to 5 N, and to F of the species; its sort is unchecked against measurements", "r²SCAN": 0.19, "RPBE": 0.16, "PBEsol": 0.16}, {"member": "HfF4", "note": "2p3/2 of surface Ti bonded to 5 N, and to F of the species; its sort is unchecked against measurements", "r²SCAN": 0.07, "RPBE": 0.05, "PBEsol": 0.05}], "agreement": {"margin": 0.1, "all methods": {"on_each_member's_sign": {"agree": 1, "disagree": 0, "too_close_to_tell": 2}, "on_each_pair's_order": {"agree": 2, "disagree": 0, "too_close_to_tell": 1}}, "RPBE against r²SCAN": {"on_each_member's_sign": {"agree": 1, "disagree": 0, "too_close_to_tell": 2}, "on_each_pair's_order": {"agree": 2, "disagree": 0, "too_close_to_tell": 1}, "mean_difference": -0.0233, "mean_absolute_difference_as_percent_of_the_mean_size": 21.2, "mean_absolute_difference_in_changes_between_members_as_percent_of_their_mean_size": null}, "PBEsol against r²SCAN": {"on_each_member's_sign": {"agree": 1, "disagree": 0, "too_close_to_tell": 2}, "on_each_pair's_order": {"agree": 2, "disagree": 0, "too_close_to_tell": 1}, "mean_difference": -0.0233, "mean_absolute_difference_as_percent_of_the_mean_size": 21.2, "mean_absolute_difference_in_changes_between_members_as_percent_of_their_mean_size": null}}}]}